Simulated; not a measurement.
{"formula": "CrHfVO6", "space_group": "P4_2nm", "property": "electric field gradients and quadrupole couplings", "method": {"name": "r²SCAN+U (U = 1 eV on Cr and 1 eV on V)", "program": "dft", "known_error": "In our tests on 74 crystals, none a known magnet or with a U, 83 quadrupole couplings lay typically 10% from the measured ones, but small ones can be far off, and in four salts with nearly degenerate d orbitals Fe's Mössbauer splittings were mostly 1.6 to 3 times too large."}, "notes": ["The gradients are for atoms at rest. Vzz is the tensor's principal value of largest size. A coupling is the size of eQVzz/h, for the isotope's tabulated quadrupole moment Q (Stone, IAEA, INDC(NDS)-0833, 2021). A site's number counts its element's sites in the structure's order.", "Spin–orbit coupling is left out, which can move the gradients at and beside Hf. In our tests it moved some heavy elements' by next to nothing, and Bi's in Bi₂Se₃ by over half.", "The gradients are those of the magnetic state, whose order, uneven filling of the orbitals or slight distortion can give a site a gradient or an asymmetry that the structure's symmetry forbids. Where it makes a site's atoms differ, the largest is given. An NQR line leaves out the hyperfine field of that order, which would split it.", "The remaining notes are on the crystal's structure and ground state.", "In our tests on oxides, the gap in r²SCAN with a U missed measured ones by 0.5 eV on average, and was about as often too wide as too narrow.", "r²SCAN+U can choose the wrong magnetic order, or give one to a crystal that really has none."], "caution": "Some of these results are doubtful; see the notes after them.", "structure": {"cell": {"a": 4.622, "c": 8.989}, "sites": [["Cr", "2a", 0, 0, 0], ["Hf", "2a", 0, 0, 0.3298], ["V", "2a", 0, 0, 0.6632], ["O", "4c", 0.1838, 0.1838, 0.8286], ["O", "4c", 0.1962, 0.1962, 0.5178], ["O", "4c", 0.2081, 0.2081, 0.1627]], "relaxed_in": "r²SCAN+U (U = 1 eV on Cr and 1 eV on V)", "starting_structure": "a calculated one from the Alexandria database"}, "values": {"sites": {"Cr": {"Vzz_1e21_V_per_m2": 2.23, "asymmetry": 0.47, "isotope": "53Cr", "quadrupole_coupling_size_MHz": 8.1, "highest_NQR_line_MHz": 4.2}, "Hf": {"Vzz_1e21_V_per_m2": 13.1, "asymmetry": 0.01, "isotope": "177Hf", "quadrupole_coupling_size_MHz": 1066, "highest_NQR_line_MHz": 228}, "V": {"Vzz_1e21_V_per_m2": -1.14, "asymmetry": 0.82, "Vzz_axis": "along c", "isotope": "51V", "quadrupole_coupling_size_MHz": 1.43, "highest_NQR_line_MHz": 0.285}, "O1": {"Vzz_1e21_V_per_m2": -2.98, "asymmetry": 0.55, "isotope": "17O", "quadrupole_coupling_size_MHz": 1.84, "highest_NQR_line_MHz": 0.526}, "O2": {"Vzz_1e21_V_per_m2": -3.88, "asymmetry": 0.96, "isotope": "17O", "quadrupole_coupling_size_MHz": 2.4, "highest_NQR_line_MHz": 0.639}, "O3": {"Vzz_1e21_V_per_m2": 5.36, "asymmetry": 0.66, "isotope": "17O", "quadrupole_coupling_size_MHz": 3.32, "highest_NQR_line_MHz": 0.928}}}, "ground_state": {"method": "r²SCAN+U", "program": "dft", "energy_above_hull_meV_per_atom": 95, "magnetic_order": "ferromagnetic"}, "notes_on_the_results": {"notes": ["By Löwdin's projections, V's d orbitals hold 3.08 electrons, and dxy + dx²−y² − (dxz + dyz)/2 − dz² is +0.06, with z along the axis of Vzz. These counts move charge from anions to cations, so they compare only between sites with like neighbours, and to about 0.03 electron. A positive imbalance makes Vzz more positive, but uneven p orbitals, which aren't counted, often outweigh it.", "Where the asymmetry is near 1, Vzz's sign and axis say little."]}, "run_times": {"this_property": ["r²SCAN+U single point with electric field gradients (18 atoms, 256 k-points, spin-polarised): 19 s on 16 vCPUs (AMD EPYC).", "r²SCAN+U single point (18 atoms, 256 k-points, spin-polarised): 49 s on 16 vCPUs (AMD EPYC).", "Together these used 18 vCPU-minutes."]}}